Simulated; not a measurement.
{"formula": "Cs2CeIn2As4", "space_group": "C2/m", "property": "Bader charges", "method": {"name": "r²SCAN+rVV10, with Bader's analysis of the density", "program": "our DFT code", "known_error": "In our tests on over 100 crystals, our DFT code's and VASP's mean charges of an element differed by 0.01 e in the median, and by about 0.3 e at most, in perchlorates, where our DFT code's match a calculation with all the electrons."}, "notes": ["Sites are numbered by element in the order of the structure's list, and are given only where an element's atoms differ by 0.05 e or more.", "A Bader charge is not an oxidation state: in a salt it's usually smaller, and in an alloy it also counts how the atoms share the space.", "Our own script averages the atoms' charges, and gives any maximum of the density on a bond between two like atoms of a non-metal or metalloid to those atoms.", "The remaining notes are on the crystal's structure and ground state.", "r²SCAN leaves the 4f electron of trivalent Ce at the Fermi level, which can make an insulator a metal. A partly filled 4f shell has several states in r²SCAN, and a calculation can end in one that is up to 0.1 eV per atom above the lowest."], "caution": "The crystal's structure or ground state is in some doubt; see the notes after the results.", "values": {"mean_charges_e": {"Cs": 0.74, "Ce": 1.64, "In": 0.66, "As": -1.11}, "charges_of_unlike_sites_e": {"As1": -1.06, "As2": -1.17}, "mean_basin_volumes_Å3": {"Cs": 38.7, "Ce": 20.8, "In": 21.8, "As": 36.0}}, "structure": {"cell": {"a": 16.13, "b": 4.332, "c": 8.568, "beta": 107.11}, "sites": [["Cs", "4i", 0.1298, 0, 0.553], ["Ce", "2a", 0, 0, 0], ["In", "4i", 0.3328, 0, 0.0296], ["As", "4i", 0.1989, 0, 0.1681], ["As", "4i", 0.4907, 0, 0.2242]], "relaxed_in": "r²SCAN+rVV10", "starting_structure": "a calculated one from the Alexandria database"}, "ground_state": {"method": "r²SCAN+rVV10", "program": "our DFT code", "energy_above_hull_meV_per_atom": 5, "magnetic_order": "none"}, "notes_on_the_results": {"notes": ["The remaining notes are on the crystal's structure and ground state.", "At its size, the gap in r²SCAN+rVV10 is typically 20 to 40% too narrow, by our tests, and can be under half the real one.", "Its Ce comes out tetravalent, with no moment, which is doubtful in a compound without N, O, F or Cl: in our tests Ce was trivalent in all 30 such compounds that had a gap and a measured structure, though most of their formulas ask for that. So the real crystal, if it exists, may have moments on Ce, and then a narrower gap or none, whatever the method's usual error."]}, "run_times": {"this_property": ["Our DFT code, r²SCAN+rVV10 single point with Bader charges (9 atoms, 144 k-points): 1.7 min on 4 vCPUs (Intel Xeon)."]}}